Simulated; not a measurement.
{"material": "amorphous Sc₀.₉Hf₀.₁O₁.₅₅ on Si", "family": "amorphous insulators on silicon, germanium and other cubic channels", "design": {"channel": "Si", "host": "Sc", "guest": "Hf", "share": 0.1, "nitrogen": 0}, "what": "one periodic stack of amorphous Sc₀.₉Hf₀.₁O₁.₅₅ and Si(001), with two interfaces", "formula": "Hf5Sc42O89Si88", "method": "A stack is periodic, with two abrupt interfaces on Si(001), and has no native oxide, interlayer, hydrogen or fixed charge. The insulator has just enough extra anions to take the electrons of the faces' cut bonds. The insulator was melted and quenched between the faces by the learned potential PET-MAD, with every mass set to 25 u, under restraints that keep the channel whole, its back bonds free of anions, the anions apart and the film unpolarised. Then r²SCAN relaxed it for up to about eight steps at one k-point, with the channel's inner planes held, and lined up the two sides by the potentials at their atoms. The insulator's edges are medians over 6 cells of the glass alone, which PET-MAD quenched and r²SCAN relaxed. They are from PBE0 with 1/ε∞ of exact exchange, in one snapshot of PET-MAD's zero-point and 300 K vibrations. The channel's edges are HSE06's at r²SCAN's lattice, with the valence edge raised as spin–orbit coupling raises r²SCAN's. The code is our DFT code, but for the channel's lattice and spin–orbit shift and the glass's ε∞, which are VASP's.", "check_against_measurements": {"summary": "This method failed its check, against internal photoemission from one group on 12 channels and photoemission from seven groups on silicon. Between channels, a change in the insulator's conduction edge over the channel's valence edge was 0.68 eV off (root mean square), where 0.5 was allowed and predicting no change gives 0.70. A change of insulator was 0.69 eV off for electrons, against 0.64, and 0.87 for holes, against 0.92. Without silica, both were about twice as far off as predicting no change. Against internal photoemission, the conduction edges of insulators other than silica lay 0.5 eV too low on silicon, on average, and 0.5 eV too high on germanium. Barriers for holes were 0.7 eV too high on average, and Al₂O₃'s and HfO₂'s on silicon 0.9 to 2.3 eV too high. Nine of the alloy channels weren't compared, SiGe among them. The channel's gap, which the barrier for electrons subtracts, is unchecked, as are the density, the permittivity and the bonds.", "properties": {}}, "caveats": ["The potential feels no long-range field, and it sets where the ions near the interface end up, and so the interface's dipole. Melting eight pairs again in r²SCAN moved their mean barriers by up to 0.7 eV, and the standard errors leave that out.", "A stack has a gap if r²SCAN gives it over 0.3 eV at its one k-point. The others are averaged in, and the mean is unsound if they are the majority.", "By our own rule, a cell is partly crystallised if its cations' strongest Bragg peak is over half a perfect crystal's. Glassy ones have 0.15 to 0.4 of it, and some lie between.", "The hybrid's gaps of these glasses can miss those of real films by about 2 eV either way. Silica's is 9.9 eV against a measured 8.9 (Afanas'ev and Stesmans, 2000)."], "against_photoemission": "This very pair wasn't compared. In the check's Sc₂O₃ on Si, the insulator's conduction edge over the channel's valence edge is 0.33 eV below one group's measured value, and the barrier for holes is 0.51 eV above what follows from that group's gap of the insulator. This design may miss by another amount.", "this_stack": {"electron_barrier_ev": 1.434, "hole_barrier_ev": 3.296, "r2scan_gap_at_one_k_point_ev": 1.141}, "mean_of_all_stacks": {"electron_barrier_ev": 1.532, "hole_barrier_ev": 3.198, "percent_with_a_gap": 100.0}, "partly_crystallised": false, "strongest_bragg_peak_of_the_cations": 0.259, "mean_atom_of_the_channel_faces": {"bonds_to_insulator_anions": 2.0, "bonds_to_insulator_cations": 0.0, "bonds_along_the_face": 0.0, "share_with_under_four_bonds": 0.0}, "largest_force_left_ev_angstrom": 0.089, "quench_ps": 14.4, "structure_from_learned_potential": {"lattice_angstrom": [[10.88, 0.0, 0.0], [0.0, 10.88, 0.0], [0.0, 0.0, 30.216]], "sites_fractional": [["Si", 0.9821, 0.9797, 0.4561], ["Si", 0.2729, 0.2627, 0.4482], ["Si", 0.0333, 0.5189, 0.4513], ["Si", 0.2275, 0.745, 0.4515], ["Si", 0.5129, 0.03, 0.4501], ["Si", 0.7272, 0.23, 0.454], ["Si", 0.4754, 0.4736, 0.4544], ["Si", 0.7738, 0.7677, 0.458], ["Si", 0.1301, 0.3742, 0.4052], ["Si", 0.3805, 0.1304, 0.4009], ["Si", 0.119, 0.8784, 0.405], ["Si", 0.3759, 0.6282, 0.4102], ["Si", 0.6224, 0.3738, 0.4074], ["Si", 0.876, 0.1248, 0.4102], ["Si", 0.6253, 0.8733, 0.4115], ["Si", 0.8773, 0.6254, 0.4097], ["Si", 0.9981, 0.2496, 0.3623], ["Si", 0.2498, 0.0002, 0.3603], ["Si", 0.9974, 0.7487, 0.3606], ["Si", 0.2535, 0.504, 0.3612], ["Si", 0.5053, 0.2545, 0.3581], ["Si", 0.7497, 0.9992, 0.3632], ["Si", 0.5012, 0.7512, 0.3635], ["Si", 0.7514, 0.5004, 0.363], ["Si", 0.125, 0.125, 0.315], ["Si", 0.375, 0.375, 0.315], ["Si", 0.125, 0.625, 0.315], ["Si", 0.375, 0.875, 0.315], ["Si", 0.625, 0.125, 0.315], ["Si", 0.875, 0.375, 0.315], ["Si", 0.625, 0.625, 0.315], ["Si", 0.875, 0.875, 0.315], ["Si", 0.0, 0.0, 0.27], ["Si", 0.25, 0.25, 0.27], ["Si", 0.0, 0.5, 0.27], ["Si", 0.25, 0.75, 0.27], ["Si", 0.5, 0.0, 0.27], ["Si", 0.75, 0.25, 0.27], ["Si", 0.5, 0.5, 0.27], ["Si", 0.75, 0.75, 0.27], ["Si", 0.125, 0.375, 0.225], ["Si", 0.375, 0.125, 0.225], ["Si", 0.125, 0.875, 0.225], ["Si", 0.375, 0.625, 0.225], ["Si", 0.625, 0.375, 0.225], ["Si", 0.875, 0.125, 0.225], ["Si", 0.625, 0.875, 0.225], ["Si", 0.875, 0.625, 0.225], ["Si", 0.0, 0.25, 0.18], ["Si", 0.25, 0.0, 0.18], ["Si", 0.0, 0.75, 0.18], ["Si", 0.25, 0.5, 0.18], ["Si", 0.5, 0.25, 0.18], ["Si", 0.75, 0.0, 0.18], ["Si", 0.5, 0.75, 0.18], ["Si", 0.75, 0.5, 0.18], ["Si", 0.125, 0.125, 0.135], ["Si", 0.375, 0.375, 0.135], ["Si", 0.125, 0.625, 0.135], ["Si", 0.375, 0.875, 0.135], ["Si", 0.625, 0.125, 0.135], ["Si", 0.875, 0.375, 0.135], ["Si", 0.625, 0.625, 0.135], ["Si", 0.875, 0.875, 0.135], ["Si", 0.0029, 0.9982, 0.0883], ["Si", 0.2465, 0.2514, 0.0856], ["Si", 0.0037, 0.4957, 0.0875], ["Si", 0.2542, 0.7479, 0.0897], ["Si", 0.4986, 0.0005, 0.0904], ["Si", 0.7567, 0.2434, 0.093], ["Si", 0.4941, 0.5035, 0.0902], ["Si", 0.7493, 0.7525, 0.0892], ["Si", 0.1275, 0.3783, 0.0345], ["Si", 0.37, 0.115, 0.0433], ["Si", 0.134, 0.8741, 0.0442], ["Si", 0.3786, 0.6304, 0.041], ["Si", 0.6204, 0.364, 0.0544], ["Si", 0.8752, 0.1227, 0.0439], ["Si", 0.6287, 0.8841, 0.0446], ["Si", 0.8729, 0.6237, 0.0452], ["Si", 0.965, 0.2673, 0.9959], ["Si", 0.2759, 0.9689, 0.9934], ["Si", 0.0173, 0.7362, 0.003], ["Si", 0.2355, 0.5372, 0.9907], ["Si", 0.5179, 0.2288, 0.0065], ["Si", 0.7289, 0.0279, 0.9964], ["Si", 0.4972, 0.7752, 0.9983], ["Si", 0.7479, 0.4749, 0.0095], ["O", 0.3504, 0.4376, 0.7199], ["O", 0.045, 0.9932, 0.6009], ["O", 0.6697, 0.5009, 0.964], ["O", 0.3847, 0.8675, 0.9834], ["Sc", 0.5104, 0.5302, 0.7061], ["Sc", 0.2204, 0.9512, 0.8819], ["Sc", 0.5253, 0.5719, 0.8183], ["Sc", 0.8293, 0.6798, 0.5647], ["O", 0.3547, 0.3333, 0.6299], ["O", 0.4618, 0.2042, 0.6987], ["O", 0.9608, 0.2171, 0.5841], ["Sc", 0.2601, 0.4348, 0.7784], ["Sc", 0.7184, 0.479, 0.6297], ["O", 0.4338, 0.0038, 0.4953], ["O", 0.9235, 0.5991, 0.71], ["O", 0.1361, 0.6266, 0.4681], ["Sc", 0.487, 0.6499, 0.5891], ["Sc", 0.8098, 0.7255, 0.6688], ["O", 0.2793, 0.055, 0.5725], ["O", 0.6322, 0.7147, 0.8059], ["O", 0.3305, 0.0975, 0.8531], ["O", 0.7931, 0.0544, 0.6353], ["O", 0.9176, 0.3239, 0.8629], ["O", 0.0528, 0.0392, 0.8673], ["O", 0.3068, 0.523, 0.9432], ["Sc", 0.5328, 0.2707, 0.6282], ["O", 0.8618, 0.5316, 0.9158], ["O", 0.6203, 0.1781, 0.8109], ["O", 0.183, 0.2746, 0.7468], ["O", 0.4139, 0.3686, 0.8764], ["Hf", 0.7082, 0.0295, 0.7894], ["O", 0.3667, 0.3716, 0.4657], ["O", 0.1191, 0.562, 0.778], ["O", 0.0907, 0.4845, 0.5928], ["O", 0.5869, 0.564, 0.8803], ["O", 0.3312, 0.033, 0.7483], ["O", 0.6923, 0.9963, 0.5565], ["O", 0.2217, 0.1779, 0.4873], ["O", 0.4146, 0.6096, 0.6512], ["Sc", 0.2688, 0.4951, 0.6235], ["O", 0.9682, 0.1313, 0.6872], ["O", 0.024, 0.7212, 0.5627], ["Sc", 0.3567, 0.9497, 0.6227], ["O", 0.9634, 0.8421, 0.6873], ["O", 0.1014, 0.799, 0.8836], ["O", 0.2127, 0.8063, 0.739], ["O", 0.8165, 0.9542, 0.8416], ["Sc", 0.985, 0.9701, 0.8069], ["O", 0.6241, 0.1342, 0.987], ["O", 0.8736, 0.8791, 0.465], ["O", 0.9161, 0.3604, 0.765], ["O", 0.6794, 0.1136, 0.7264], ["O", 0.5552, 0.4731, 0.5951], ["Sc", 0.1372, 0.5984, 0.5417], ["O", 0.9552, 0.7964, 0.9592], ["O", 0.85, 0.5714, 0.7999], ["O", 0.1605, 0.3321, 0.8318], ["Sc", 0.9091, 0.3611, 0.542], ["O", 0.0114, 0.4671, 0.502], ["O", 0.7875, 0.8606, 0.7597], ["O", 0.2214, 0.0024, 0.9455], ["O", 0.6058, 0.3909, 0.6808], ["O", 0.5992, 0.4553, 0.7688], ["Sc", 0.8561, 0.2262, 0.6412], ["O", 0.682, 0.8766, 0.6816], ["Sc", 0.3745, 0.863, 0.7725], ["O", 0.4055, 0.2752, 0.7917], ["Sc", 0.1714, 0.6983, 0.8293], ["Sc", 0.5257, 0.0669, 0.5509], ["Hf", 0.2868, 0.2751, 0.6895], ["O", 0.5192, 0.0612, 0.6271], ["Hf", 0.2464, 0.4408, 0.8846], ["O", 0.0105, 0.7863, 0.7973], ["O", 0.209, 0.8506, 0.6478], ["O", 0.5225, 0.2413, 0.5585], ["Sc", 0.3097, 0.7279, 0.6867], ["Sc", 0.7959, 0.4882, 0.7412], ["O", 0.2489, 0.8198, 0.4968], ["Sc", 0.1373, 0.1442, 0.6067], ["Sc", 0.8136, 0.7472, 0.8161], ["O", 0.4136, 0.886, 0.6853], ["O", 0.7925, 0.4865, 0.5609], ["O", 0.7857, 0.9868, 0.9494], ["Sc", 0.8735, 0.0178, 0.5739], ["O", 0.7744, 0.2921, 0.5011], ["O", 0.0354, 0.0131, 0.5048], ["O", 0.8474, 0.8431, 0.6025], ["Sc", 0.4798, 0.2157, 0.8521], ["Sc", 0.2613, 0.1514, 0.7932], ["O", 0.0975, 0.5561, 0.8688], ["O", 0.5422, 0.5064, 0.5004], ["Sc", 0.1859, 0.9769, 0.7092], ["Hf", 0.0128, 0.4948, 0.6572], ["Sc", 0.8968, 0.9197, 0.9053], ["O", 0.1695, 0.3183, 0.9211], ["O", 0.2951, 0.8398, 0.8309], ["Sc", 0.9994, 0.6606, 0.9117], ["O", 0.8376, 0.75, 0.8853], ["Sc", 0.0505, 0.7033, 0.7368], ["Sc", 0.0011, 0.2099, 0.7438], ["O", 0.1556, 0.6102, 0.6738], ["O", 0.3292, 0.5567, 0.8265], ["Sc", 0.6534, 0.8955, 0.6128], ["O", 0.476, 0.8442, 0.5888], ["O", 0.8606, 0.3919, 0.6732], ["O", 0.1294, 0.3461, 0.6609], ["O", 0.6202, 0.128, 0.4691], ["Sc", 0.5236, 0.4262, 0.9254], ["O", 0.8493, 0.3714, 0.9893], ["O", 0.7165, 0.2997, 0.6071], ["O", 0.5499, 0.9377, 0.7663], ["Sc", 0.0404, 0.8213, 0.6198], ["Sc", 0.6237, 0.3877, 0.542], ["Sc", 0.2334, 0.0059, 0.511], ["O", 0.4564, 0.312, 0.9694], ["Sc", 0.9849, 0.4538, 0.817], ["Sc", 0.5246, 0.0285, 0.6996], ["O", 0.3057, 0.5959, 0.5703], ["Sc", 0.5625, 0.2746, 0.7511], ["O", 0.446, 0.6925, 0.7434], ["O", 0.5795, 0.7347, 0.9568], ["O", 0.8856, 0.6045, 0.627], ["Sc", 0.8376, 0.9941, 0.6993], ["Sc", 0.6224, 0.7768, 0.741], ["O", 0.6842, 0.6239, 0.7049], ["O", 0.1072, 0.0542, 0.7676], ["Hf", 0.8162, 0.3549, 0.9163], ["O", 0.6689, 0.6919, 0.6102], ["O", 0.6481, 0.3061, 0.9004], ["O", 0.8783, 0.0839, 0.7697], ["O", 0.9496, 0.2254, 0.943], ["O", 0.7488, 0.714, 0.5065], ["O", 0.1118, 0.63, 0.978], ["Sc", 0.0637, 0.225, 0.8843], ["O", 0.2371, 0.103, 0.6623], ["Sc", 0.7014, 0.6491, 0.919]]}, "structure_after_r2scan": {"lattice_angstrom": [[10.88, 0.0, 0.0], [0.0, 10.88, 0.0], [0.0, 0.0, 30.216]], "sites_fractional": [["Si", 0.9788, 0.9814, 0.4547], ["Si", 0.2719, 0.264, 0.4466], ["Si", 0.0321, 0.5215, 0.449], ["Si", 0.2271, 0.747, 0.4497], ["Si", 0.5113, 0.0312, 0.4481], ["Si", 0.7248, 0.2311, 0.4521], ["Si", 0.4739, 0.4744, 0.452], ["Si", 0.7723, 0.7696, 0.4558], ["Si", 0.1284, 0.3751, 0.4044], ["Si", 0.3787, 0.1312, 0.3998], ["Si", 0.1174, 0.8803, 0.4044], ["Si", 0.3757, 0.6301, 0.4094], ["Si", 0.6212, 0.3751, 0.4064], ["Si", 0.8746, 0.1266, 0.4094], ["Si", 0.6235, 0.8741, 0.4107], ["Si", 0.8758, 0.627, 0.4088], ["Si", 0.998, 0.2497, 0.3614], ["Si", 0.2492, 0.9999, 0.3597], ["Si", 0.9975, 0.749, 0.36], ["Si", 0.2534, 0.5044, 0.3607], ["Si", 0.505, 0.2542, 0.3575], ["Si", 0.7491, 0.9993, 0.3626], ["Si", 0.5013, 0.7514, 0.3624], ["Si", 0.7512, 0.5005, 0.3622], ["Si", 0.125, 0.125, 0.315], ["Si", 0.375, 0.375, 0.315], ["Si", 0.125, 0.625, 0.315], ["Si", 0.375, 0.875, 0.315], ["Si", 0.625, 0.125, 0.315], ["Si", 0.875, 0.375, 0.315], ["Si", 0.625, 0.625, 0.315], ["Si", 0.875, 0.875, 0.315], ["Si", 0.0, 0.0, 0.27], ["Si", 0.25, 0.25, 0.27], ["Si", 0.0, 0.5, 0.27], ["Si", 0.25, 0.75, 0.27], ["Si", 0.5, 0.0, 0.27], ["Si", 0.75, 0.25, 0.27], ["Si", 0.5, 0.5, 0.27], ["Si", 0.75, 0.75, 0.27], ["Si", 0.125, 0.375, 0.225], ["Si", 0.375, 0.125, 0.225], ["Si", 0.125, 0.875, 0.225], ["Si", 0.375, 0.625, 0.225], ["Si", 0.625, 0.375, 0.225], ["Si", 0.875, 0.125, 0.225], ["Si", 0.625, 0.875, 0.225], ["Si", 0.875, 0.625, 0.225], ["Si", 0.0, 0.25, 0.18], ["Si", 0.25, 0.0, 0.18], ["Si", 0.0, 0.75, 0.18], ["Si", 0.25, 0.5, 0.18], ["Si", 0.5, 0.25, 0.18], ["Si", 0.75, 0.0, 0.18], ["Si", 0.5, 0.75, 0.18], ["Si", 0.75, 0.5, 0.18], ["Si", 0.125, 0.125, 0.135], ["Si", 0.375, 0.375, 0.135], ["Si", 0.125, 0.625, 0.135], ["Si", 0.375, 0.875, 0.135], ["Si", 0.625, 0.125, 0.135], ["Si", 0.875, 0.375, 0.135], ["Si", 0.625, 0.625, 0.135], ["Si", 0.875, 0.875, 0.135], ["Si", 0.0032, 0.9976, 0.0884], ["Si", 0.2475, 0.2505, 0.0856], ["Si", 0.0035, 0.4955, 0.0875], ["Si", 0.254, 0.7479, 0.0894], ["Si", 0.4989, 0.0002, 0.09], ["Si", 0.7564, 0.2433, 0.0925], ["Si", 0.4943, 0.5028, 0.0901], ["Si", 0.749, 0.7525, 0.0894], ["Si", 0.128, 0.3776, 0.0345], ["Si", 0.3697, 0.1146, 0.0424], ["Si", 0.1327, 0.8735, 0.0435], ["Si", 0.3784, 0.6296, 0.0405], ["Si", 0.6183, 0.3623, 0.0535], ["Si", 0.8749, 0.1202, 0.0434], ["Si", 0.629, 0.8828, 0.0442], ["Si", 0.8713, 0.6233, 0.0452], ["Si", 0.9659, 0.2663, 0.9969], ["Si", 0.2753, 0.967, 0.9932], ["Si", 0.0152, 0.7349, 0.0029], ["Si", 0.2334, 0.5378, 0.9908], ["Si", 0.5187, 0.2262, 0.0052], ["Si", 0.729, 0.0259, 0.9959], ["Si", 0.496, 0.7751, 0.9984], ["Si", 0.7489, 0.4727, 0.0098], ["O", 0.3498, 0.4363, 0.719], ["O", 0.0377, 0.9939, 0.5996], ["O", 0.6743, 0.4989, 0.9633], ["O", 0.3852, 0.8678, 0.9817], ["Sc", 0.5067, 0.5301, 0.7039], ["Sc", 0.2193, 0.9504, 0.8816], ["Sc", 0.528, 0.5604, 0.82], ["Sc", 0.8277, 0.6806, 0.5617], ["O", 0.3498, 0.3349, 0.6279], ["O", 0.4578, 0.2026, 0.6968], ["O", 0.9567, 0.2186, 0.582], ["Sc", 0.2581, 0.4351, 0.7773], ["Sc", 0.7138, 0.4821, 0.6272], ["O", 0.4307, 0.0054, 0.4932], ["O", 0.9211, 0.5988, 0.7085], ["O", 0.1356, 0.6283, 0.4659], ["Sc", 0.4831, 0.6493, 0.5867], ["Sc", 0.8047, 0.7255, 0.6668], ["O", 0.2717, 0.0556, 0.5707], ["O", 0.6302, 0.7055, 0.8034], ["O", 0.3257, 0.0996, 0.8527], ["O", 0.7868, 0.0539, 0.6324], ["O", 0.9224, 0.3253, 0.8632], ["O", 0.0554, 0.0413, 0.8641], ["O", 0.3012, 0.525, 0.9423], ["Sc", 0.5274, 0.2737, 0.6254], ["O", 0.8663, 0.5316, 0.9152], ["O", 0.6127, 0.1725, 0.8092], ["O", 0.1807, 0.2741, 0.745], ["O", 0.4216, 0.3766, 0.8733], ["Hf", 0.7068, 0.0276, 0.7874], ["O", 0.3658, 0.3727, 0.4639], ["O", 0.1173, 0.563, 0.7766], ["O", 0.0863, 0.4871, 0.5907], ["O", 0.5926, 0.5647, 0.8807], ["O", 0.3325, 0.033, 0.7506], ["O", 0.6879, 0.9978, 0.5538], ["O", 0.2198, 0.1809, 0.4862], ["O", 0.4106, 0.6093, 0.649], ["Sc", 0.2636, 0.4962, 0.6212], ["O", 0.9578, 0.1362, 0.6843], ["O", 0.0205, 0.7232, 0.5602], ["Sc", 0.351, 0.9501, 0.6193], ["O", 0.9543, 0.8413, 0.6844], ["O", 0.0961, 0.8015, 0.8817], ["O", 0.2116, 0.8038, 0.7383], ["O", 0.8157, 0.9521, 0.8397], ["Sc", 0.9846, 0.9706, 0.8052], ["O", 0.6247, 0.1318, 0.9855], ["O", 0.871, 0.8809, 0.4645], ["O", 0.9175, 0.361, 0.7633], ["O", 0.6768, 0.1117, 0.7248], ["O", 0.5514, 0.4745, 0.5921], ["Sc", 0.1345, 0.6007, 0.5392], ["O", 0.9532, 0.7935, 0.9584], ["O", 0.8517, 0.571, 0.7989], ["O", 0.1611, 0.3339, 0.8301], ["Sc", 0.908, 0.3635, 0.5399], ["O", 0.0089, 0.4709, 0.5002], ["O", 0.7845, 0.8583, 0.7582], ["O", 0.2188, 0.0009, 0.9451], ["O", 0.5982, 0.3933, 0.6762], ["O", 0.5991, 0.4504, 0.7667], ["Sc", 0.8487, 0.2273, 0.638], ["O", 0.6742, 0.8769, 0.6792], ["Sc", 0.3757, 0.8608, 0.7723], ["O", 0.4008, 0.2755, 0.7911], ["Sc", 0.1682, 0.7, 0.8276], ["Sc", 0.5225, 0.0699, 0.548], ["Hf", 0.283, 0.2772, 0.6874], ["O", 0.5155, 0.0604, 0.6246], ["Hf", 0.2506, 0.4434, 0.8835], ["O", 0.0083, 0.7862, 0.7956], ["O", 0.2049, 0.8479, 0.6443], ["O", 0.5172, 0.2437, 0.5563], ["Sc", 0.3059, 0.7283, 0.6844], ["Sc", 0.7958, 0.4889, 0.741], ["O", 0.2478, 0.8205, 0.4955], ["Sc", 0.1308, 0.1436, 0.6048], ["Sc", 0.8108, 0.7463, 0.8154], ["O", 0.3944, 0.8994, 0.6848], ["O", 0.7908, 0.4881, 0.5594], ["O", 0.7853, 0.9848, 0.9482], ["Sc", 0.8693, 0.018, 0.5705], ["O", 0.7729, 0.2928, 0.4995], ["O", 0.032, 0.0158, 0.5035], ["O", 0.8413, 0.8446, 0.599], ["Sc", 0.4741, 0.2153, 0.8508], ["Sc", 0.2549, 0.1519, 0.7929], ["O", 0.1003, 0.5575, 0.8676], ["O", 0.5401, 0.5077, 0.4983], ["Sc", 0.1999, 0.9758, 0.7082], ["Hf", 0.009, 0.4972, 0.6554], ["Sc", 0.8967, 0.9171, 0.9044], ["O", 0.1799, 0.316, 0.919], ["O", 0.2931, 0.8395, 0.8303], ["Sc", 0.0016, 0.6596, 0.9116], ["O", 0.8365, 0.7487, 0.8841], ["Sc", 0.0483, 0.7027, 0.7355], ["Sc", 0.9987, 0.2084, 0.7411], ["O", 0.1533, 0.6107, 0.6726], ["O", 0.331, 0.5575, 0.824], ["Sc", 0.6503, 0.8955, 0.6097], ["O", 0.4726, 0.8424, 0.5878], ["O", 0.8553, 0.395, 0.6693], ["O", 0.1264, 0.3491, 0.6593], ["O", 0.6178, 0.1294, 0.4676], ["Sc", 0.5303, 0.4232, 0.9249], ["O", 0.8512, 0.3708, 0.9892], ["O", 0.7106, 0.3015, 0.6039], ["O", 0.55, 0.9339, 0.7644], ["Sc", 0.0339, 0.8215, 0.618], ["Sc", 0.6217, 0.3881, 0.5393], ["Sc", 0.2293, 0.0077, 0.5081], ["O", 0.4584, 0.3064, 0.9665], ["Sc", 0.9858, 0.4518, 0.8165], ["Sc", 0.5247, 0.0276, 0.6962], ["O", 0.3022, 0.5972, 0.5683], ["Sc", 0.5555, 0.271, 0.7506], ["O", 0.4442, 0.6978, 0.7379], ["O", 0.5779, 0.7339, 0.9566], ["O", 0.887, 0.6111, 0.625], ["Sc", 0.834, 0.9955, 0.6962], ["Sc", 0.6219, 0.7732, 0.7398], ["O", 0.6826, 0.621, 0.7029], ["O", 0.1053, 0.0532, 0.7642], ["Hf", 0.8208, 0.3557, 0.9168], ["O", 0.6668, 0.69, 0.6086], ["O", 0.6549, 0.3065, 0.8996], ["O", 0.8764, 0.0834, 0.7676], ["O", 0.9559, 0.2266, 0.9433], ["O", 0.7448, 0.7144, 0.5042], ["O", 0.1097, 0.6296, 0.9773], ["Sc", 0.067, 0.2245, 0.8847], ["O", 0.23, 0.1058, 0.6609], ["Sc", 0.7043, 0.6503, 0.9205]]}, "definitions": "The barrier for holes is the channel's valence edge less the insulator's, and that for electrons is the insulator's conduction edge less the channel's. By our own rule, the glass's valence edge passes over one filled level for every 20 anions, which in oxides usually puts it 0.2 to 0.7 eV under the highest, and with nitrogen can put it further. Its conduction edge passes over up to as many empty levels that are spread over fewer than ten atoms.", "run_times": ["r²SCAN and HSE06 on the channel's crystal in our DFT code (8 atoms): 26 s on 16 vCPUs (Intel Xeon).", "melt, quench and vibrations of the glass with PET-MAD, 6 runs (102 atoms): 848 to 882 s each on 4 vCPUs (Intel Xeon).", "r²SCAN relaxation of the glass in our DFT code, 6 runs (102 atoms): 96 to 300 s each on 16 vCPUs (AMD EPYC, Intel Xeon).", "levels of the glass in our DFT code, once with HSE06 and twice with dielectric-dependent PBE0, 6 runs (102 atoms): 408 to 604 s each on 16 vCPUs (AMD EPYC, Intel Xeon).", "melt and quench of the insulator on the channel with PET-MAD, 10 runs (224 atoms): 501 to 1,150 s each on 16 vCPUs (AMD EPYC, Intel Xeon).", "r²SCAN relaxation of the stack in our DFT code, 10 runs (224 atoms): 119 to 291 s each on 16 vCPUs (AMD EPYC, Intel Xeon)."]}